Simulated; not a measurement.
{"formula": "CoIrCuGe", "space_group": "F-43m", "property": "orbital make-up of the electronic states", "method": {"name": "r²SCAN, with Löwdin's projections of the states", "program": "our DFT code", "known_error": "In our tests on 61 crystals, our DFT code and VASP agreed within 0.05 eV on a centre and 1 point on a share nine times in ten, but another choice of orbitals often changes a share by 10 to 60% of itself, and typically moves a centre by 0.1 eV, or by 0.3 for an early metal's d and 0.7 for a metal's p."}, "notes": ["Our DFT code projects the states on free atoms' orbitals, made orthogonal by Löwdin's method, and our own script averages over energy, so counts and shares are approximate.", "A shell's centre is the mean energy of the middle 80% of its filled states, over all its element's atoms, and its marks are the means around their 10% and 90% points. Its count includes its share of the bonds, so a formally empty shell has one too.", "Energies are from the Fermi level, and states are counted down to −12 eV, or −17 for Ge 4s and Ge 4p. A shell may have gaps between its marks, so its centre is a mean and needn't be a level. Weight in a distant band can pull a mark far out, and the centre too.", "Densities of states are of both spins, and are converged to about 5%, except beside narrow peaks and in dips. Those at the Fermi level are averaged over about 0.1 eV, so beside a steep edge they take in its tail.", "The rest of the states lies in shells that aren't named, such as most elements' outer s, or in no orbital, as between the atoms. Most metals' empty p shells aren't projected on, so their neighbours' counts and shares take in part of that weight.", "These states are calculated without spin–orbit coupling, which would split Ir 5d.", "The remaining notes are on the crystal's structure and ground state.", "r²SCAN puts the magnetic metals Cr, Fe and Co too low in energy beside many of their compounds, so one that has been made can seem unstable, most of all where that element is among its competing phases.", "r²SCAN can give a metal moments that are too large, or that the real one lacks, and can choose the wrong order."], "structure": {"cell": {"a": 5.871}, "sites": [["Co", "4a", 0, 0, 0], ["Ir", "4b", 0.5, 0.5, 0.5], ["Cu", "4c", 0.25, 0.25, 0.25], ["Ge", "4d", 0.75, 0.75, 0.75]], "relaxed_in": "r²SCAN", "starting_structure": "a calculated one from the Open Quantum Materials Database"}, "values": {"filled_shells": {"Co 3d": {"electrons_per_atom": 7.9, "centre_eV": -2.29, "lower_mark_eV": -4.6, "upper_mark_eV": -0.8}, "Ir 5d": {"electrons_per_atom": 8.2, "centre_eV": -3.47, "lower_mark_eV": -6.1, "upper_mark_eV": -1.1}, "Cu 3d": {"electrons_per_atom": 9.7, "centre_eV": -3.19, "lower_mark_eV": -4.8, "upper_mark_eV": -1.5}, "Ge 4s": {"electrons_per_atom": 1.4, "centre_eV": -10.39, "lower_mark_eV": -11.8, "upper_mark_eV": -4.8}, "Ge 4p": {"electrons_per_atom": 3.1, "centre_eV": -5.2, "lower_mark_eV": -7.5, "upper_mark_eV": -1.7}}, "states_at_the_fermi_level_per_eV_per_atom": 0.27, "mean_states_per_eV_per_atom_in_ranges_from_the_fermi_level": {"−1.5 to 0 eV": 0.83, "−0.3 to 0 eV": 0.31, "0 to 0.3 eV": 0.32, "0 to 1.5 eV": 0.44}, "shares_at_the_fermi_level_percent": {"Co 3d": 33, "Ir 5d": 26, "Ge 4p": 13, "Cu 3d": 13, "Ge 4s": 2, "the rest": 13}, "states_at_the_fermi_level_per_eV_per_atom_of_its_element": {"Co 3d": 0.36, "Ir 5d": 0.27, "Cu 3d": 0.14, "Ge 4s": 0.018, "Ge 4p": 0.14}}, "ground_state": {"method": "r²SCAN", "program": "our DFT code", "energy_above_hull_meV_per_atom": 117, "magnetic_order": "antiferromagnetic"}, "notes_on_the_results": {"notes": ["Within 1.5 eV of the Fermi level the density of states, per eV and atom and averaged over about 0.1 eV, is highest (1.36) at the lower end of that range. Within 1.5 eV of the Fermi level it is lowest (0.21) at +1.40 eV."]}, "run_times": {"this_property": ["Our DFT code, r²SCAN single point with density of states (8 atoms, 10×10×10 k-mesh, 19×19×19 k-mesh for the density of states, spin-polarised): 66 s on 16 vCPUs (AMD EPYC)."]}}